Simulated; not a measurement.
{"formula": "Li4RuH6", "space_group": "R-3c", "property": "refractive index and optical absorption", "method": {"name": "r²SCAN by independent particles, moved to HSE06's gap, without excitons, local fields, phonons or spin–orbit coupling", "program": "dft", "known_error": "In our tests on 54 crystals with direct gaps over 1.2 eV, it missed the refractive index measured below the gap by 3% on average, while Abbe numbers were about a quarter too high, and absorption near the edge was often only half the measured."}, "notes": ["If this gap lies between the filled and the empty d levels of Ru, excitations within that shell can absorb light far below it.", "The onsets share the error of HSE06's gap. In our tests on 13 compounds of Ru, Rh or Os without moments, to which it gave under 2.3 eV, HSE06's gap was always wider than the measured one, by 0.35 eV on average.", "The remaining notes are on the crystal's structure and ground state.", "The gap in r²SCAN is typically 20 to 30% too narrow, by our tests."], "caution": "Some of these results are doubtful; see the notes after them.", "values": {"refractive_index_at_long_wavelengths": 2.0, "electronic_permittivity": 4.01, "refractive_index_at_589_nm": 2.06, "refractive_index_at_589_nm_by_polarisation": {"across c": 2.05, "along c": 2.08}, "birefringence_at_long_wavelengths": 0.023, "birefringence_at_589_nm": 0.028, "abbe_number": 23, "onset_of_direct_absorption_at_1_per_μm_eV": 4.12, "onset_above_band_gap_eV": 0.25, "onset_of_direct_absorption_at_10_per_μm_eV": 4.57, "direct_absorption_at_589_nm_per_μm": 0, "efficiency_of_an_ideal_solar_cell_0.5_μm_thick_by_direct_absorption_percent": 0.0}, "structure": {"cell": {"a": 8.108, "c": 9.894}, "sites": [["Li", "6a", 0, 0, 0.25], ["Li", "18e", 0.3851, 0, 0.25], ["Ru", "6b", 0, 0, 0], ["H", "36f", 0.0414, 0.1886, 0.3999]], "relaxed_in": "r²SCAN", "starting_structure": "a calculated one from the Materials Project"}, "ground_state": {"method": "r²SCAN", "program": "dft", "energy_above_hull_meV_per_atom": 0, "magnetic_order": "none"}, "notes_on_the_results": {"notes": ["Every transition is moved up by 1.03 eV, which makes the least direct gap 3.86 eV, as in HSE06. That is also its band gap.", "The transition across r²SCAN's least direct gap, at Γ, is forbidden or nearly so: its Kane energy 2|p|²/m is under 0.01 eV. The first transition at that point whose mean Kane energy is 1 eV or more lies 0.95 eV higher.", "The polarisations' onsets lie close together: their spread, from where one reaches 1 per μm to where all do, is 0.02 eV.", "Up to 11 eV, the mean ε₂, smoothed, has peaks of 9.0 at 6.2 eV and 5.1 at 8.2 eV.", "Spin–orbit coupling, which is left out, narrows the band gap by 0.08 eV, and may move the onsets by as much."]}, "run_times": {"this_property": ["HSE06 single point with band energies (22 atoms, 54 k-points, bands at 2 k-points): 12 s on 16 vCPUs (AMD EPYC).", "r²SCAN single point with independent-particle optics, 2 runs (22 atoms, 108 k-points): 8 s (1 k-point for the optics, 41 empty bands) and 2.9 min (60 empty bands) on 4 vCPUs (AMD EPYC).", "Together these used 15 vCPU-minutes."]}}